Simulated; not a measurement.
{"formula": "MgPt6Al8", "space_group": "R-3", "property": "optical response and colour of a metal", "method": {"name": "r²SCAN", "program": "dft", "known_error": "In our tests on 21 metals, its reflectance near 633 nm missed the measured one by 4 percentage points in the median, but by 19 to 28 in copper, TiN and AuAl₂, and in an earlier test by 38 in VN."}, "notes": ["The spectrum is that of independent particles, without local fields or spin–orbit coupling. The free electrons' damping isn't calculated, but taken as 0.1 eV. The transitions between bands are smeared by 0.1 eV, and their lifetimes, which would smooth peaks and dips, are left out.", "A reflectance is a flat surface's at normal incidence, and the colour is that of its mirror reflection in daylight. They and ε are means over polarisations. The film is free-standing and has that mean ε, and the sunlight is AM1.5G. The sphere is far smaller than the wavelength, and a value for a range is a mean over photon energy. The dip is the lowest clear local minimum from 390 to 750 nm, and its place is only rough.", "The lowest plasmon is taken as the first energy at which ε₁ rises through zero with an ε₂ under 2, or under 5 if that zero is sharp. The strongest peak of energy loss can lie far higher. Over 8 eV ε₁ often grazes zero, so the plasmon can be many eV wide, and another zero could have counted. Its energy hasn't been tested against measurement."], "values": {"unscreened_plasma_energy_of_free_electrons_eV": 5.16, "least_unscreened_plasma_energy_over_polarisations_eV": 4.39, "polarisation_of_plasmon_and_onset": "across c", "lowest_plasmon_eV": 18.5, "interband_onset_eV": null, "reflectance_percent": {"450 nm": 46, "550 nm": 39, "633 nm": 43, "650 nm": 45}, "permittivity_at_633_nm": {"ε1": 0.8, "ε2": 9.8}, "dip_in_reflectance": {"wavelength_nm": 570, "reflectance_percent": 38}, "interband_ε2": {"0.5 eV": 31, "0.75 eV": 14, "1 eV": 11, "1.25 eV": 14, "1.5 eV": 14, "2 eV": 9.4, "3 eV": 12, "5 eV": 6.7}, "colour_CIELAB": {"L*": 69, "a*": 3, "b*": -6, "C*": 7}, "sunlight_absorbed_by_an_opaque_piece_percent": 45, "daylight_through_a_10_nm_film_percent": 38, "width_of_hyperbolic_range_eV": 0.0, "absorption_of_a_small_sphere_in_water_um2_per_um3": {"400 to 700 nm": 18, "700 to 1350 nm": 8.4}, "mean_interband_ε2_from_800_to_2500_nm": 15}, "structure": {"cell": {"a": 7.342, "c": 15.582}, "sites": [["Mg", "3a", 0, 0, 0], ["Pt", "18f", 0.0005, 0.3406, 0.9436], ["Al", "6c", 0, 0, 0.3335], ["Al", "18f", 0.0005, 0.3305, 0.1171]], "relaxed_in": "r²SCAN", "starting_structure": "a calculated one from the Alexandria database"}, "ground_state": {"method": "r²SCAN", "program": "dft", "energy_above_hull_meV_per_atom": 6, "magnetic_order": "none"}, "notes_on_the_results": {"notes": ["The free electrons' plasma energy is 5.16 eV (5.5 across c and 4.4 along c). The plasmon is given for light polarised across c, where the crystal conducts best. That polarisation's ε₁ first rises through zero at 2.05 eV, but with an ε₂ of 9.0 that is too damped to count as a plasmon. The lowest zero that is sharp, or has little loss, is the plasmon at 18.50 eV.", "Up to 8 eV, the mean ε₂ of the transitions between bands has local peaks of 15 at 1.4 eV and 15 at 3.6 eV. For light polarised across c, the ε₂ of the transitions between bands is already over 1 at 0.3 eV, the lowest energy that is looked at, so no onset is given. A clear window, in which it stays under 1 just above the plasmon, is looked for only where the plasmon lies under 5 eV.", "At 633 nm, by axis, ε is −1.7 + 9.0i across c and 5.9 + 11i along c. Depending on the polarisation, it reflects 45% across c and 39% along c, a contrast of 6 points.", "Between 0.5 and 5 eV, a small sphere of it in water absorbs with its most prominent peak at 1.94 eV, where its cross-section for each volume is 19 μm² per μm³ and ε is −2.1 + 9.0i for the polarisation that absorbs most. By 5 eV that cross-section has risen further, to 70. The sphere's plasmon needs ε₁ near −3.5 and a small ε₂.", "From 1.28 eV to 2.04 eV, ε₁ is negative for one polarisation and positive for another, and that is the widest of several such stretches. But to count as hyperbolic it has to be larger in size than ε₂ in both, and no such range is 0.05 eV wide. Within that stretch it comes nearest at 1.84 eV, where ε is −4.5 + 9.6i across c and 5.3 + 11i along c."]}, "run_times": {"this_property": ["r²SCAN single point with independent-particle optics (15 atoms, 324 k-points, 176 bands, k·p interpolation between the k-points): 52 s on 16 vCPUs (AMD EPYC)."]}}